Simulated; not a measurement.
{"formula": "K2NaPuBr6", "space_group": "P2_1/c", "property": "orbital make-up of the electronic states", "method": {"name": "r²SCAN+U (U = 1 eV on Pu), with Löwdin's projections of the states", "program": "dft", "known_error": "We haven't tested it with a U on an f shell, and without a U another choice of orbitals often changes a share by 10 to 60% of itself, and typically moves a centre by 0.1 eV, or by 0.3 for an early metal's d and 0.7 for a metal's p."}, "notes": ["The DFT code projects the states on free atoms' orbitals, made orthogonal by Löwdin's method, and our own script averages over energy, so counts and shares are approximate.", "A shell's centre is the mean energy of the middle 80% of its filled states, over all its element's atoms, and its marks are the means around their 10% and 90% points. Its count includes its share of the bonds, so a formally empty shell has one too.", "Energies are from the valence-band top, and states are counted down to −12 eV, or −17 for K 3p, Pu 6d and Br 4p. A shell may have gaps between its marks, so its centre is a mean and needn't be a level. Weight in a distant band can pull a mark far out, and the centre too.", "The U lowers the filled states of the shell that it acts on and raises the empty ones, so these figures depend on its size.", "In reality the 5f states of Pu are much changed by spin–orbit coupling and by correlation, which are left out, so their figures are only a rough guide.", "The shares of the highest filled and the lowest empty state are means over any states that are degenerate with them. Those within 0.3 eV can differ, since a flatter band nearby can outweigh that state.", "The rest of the states lies in shells that aren't named, such as most elements' outer s, or in no orbital, as between the atoms. Most metals' empty p shells aren't projected on, so their neighbours' counts and shares take in part of that weight.", "The d shell of Pu is wide enough to take in part of the neighbours' states, so its weight in the filled states can be too high.", "These states are calculated without spin–orbit coupling, which would split Br 4p.", "The remaining notes are on the crystal's structure and ground state.", "With spin–orbit coupling a gap in r²SCAN+U is usually too narrow, so it needn't be nearer the real one than the gap without.", "r²SCAN+U can choose the wrong magnetic order, or give one to a crystal that really has none."], "caution": "The crystal's structure or ground state is in some doubt; see the notes after the results.", "structure": {"cell": {"a": 7.604, "b": 8.139, "c": 13.262, "beta": 123.75}, "sites": [["K", "4e", 0.2156, 0.0832, 0.7464], ["Na", "2a", 0, 0, 0], ["Pu", "2d", 0.5, 0, 0.5], ["Br", "4e", 0.1344, 0.1915, 0.4428], ["Br", "4e", 0.2593, 0.7006, 0.4413], ["Br", "4e", 0.368, 0.0351, 0.2518]], "relaxed_in": "r²SCAN+U (U = 1 eV on Pu)", "starting_structure": "a calculated one from the Alexandria database"}, "values": {"filled_shells": {"K 3p": {"electrons_per_atom": 6.0, "centre_eV": -12.76, "lower_mark_eV": -12.8, "upper_mark_eV": -12.7}, "Pu 6d": {"electrons_per_atom": 1.9, "centre_eV": null, "lower_mark_eV": null, "upper_mark_eV": -1.9}, "Pu 5f": {"electrons_per_atom": 5.2, "centre_eV": -0.56, "lower_mark_eV": -1.9, "upper_mark_eV": 0.0}, "Br 4p": {"electrons_per_atom": 5.5, "centre_eV": -1.93, "lower_mark_eV": -2.8, "upper_mark_eV": -1.2}}, "shares_within_0.3_eV_of_the_valence_band_top_percent": {"Pu 5f": 88, "Br 4p": 12, "the rest": 1}, "shares_within_0.3_eV_of_the_conduction_band_bottom_percent": {"Pu 5f": 92, "Br 4p": 6, "the rest": 1}, "shares_of_the_highest_filled_state_percent": {"Pu 5f": 98, "Br 4p": 1}, "shares_of_the_lowest_empty_state_percent": {"Pu 5f": 93, "Br 4p": 5, "the rest": 2}, "other_spins_edge_below_the_valence_band_top_eV": 1.14, "other_spins_edge_above_the_conduction_band_bottom_eV": 1.71, "top_and_bottom_have_opposite_spins": false}, "ground_state": {"method": "r²SCAN+U", "program": "dft", "energy_above_hull_meV_per_atom": 15, "magnetic_order": "ferromagnetic", "kind_of_order_is_decided_in_this_method": false}, "notes_on_the_results": {"notes": ["Part of Pu 6d lies far down, among the s bands, which pull its lower mark down to −14.2 eV, and can pull its centre too, which comes out at −4.59 eV, so neither is given as a value.", "The highest energy at which K 3p holds most of the states is −12.67 eV, and the next band begins 9.15 eV above that.", "The remaining notes are on the crystal's structure and ground state.", "The ground state's moments on plutonium are the spins alone, without the orbital moments that spin–orbit coupling brings. The real moments on plutonium, and their order, may be quite different, or they may vanish.", "The magnetic order is undecided, since the lowest states are too close to rank with confidence. The spins lie 7.6 Å or more apart and hardly couple, so they would be paramagnetic at all but the lowest temperatures.", "The electrons with a U may settle in several states, and this is the lowest that a search found in this cell."]}, "run_times": {"this_property": ["r²SCAN+U single point with density of states (20 atoms, 36 k-points, 280-point k-mesh for the density of states, spin-polarised): 1.7 min on 16 vCPUs (AMD EPYC)."]}}